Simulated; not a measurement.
{"formula": "Sc3BSb", "space_group": "Pm-3m", "property": "plasma frequency and Fermi velocity", "method": {"name": "r²SCAN", "program": "The DFT code and BoltzTraP2 26.3.1", "known_error": "In our tests on 28 metals, its plasma frequencies missed the measured ones by 13% in the median and were mostly too high, most of all in the magnets Fe and FeSn, at 1.7 and 2.6 times the measured."}, "notes": ["BoltzTraP2 interpolated the bands from 85 irreducible k-points. The sums over the Fermi surface are at 300 K, without spin–orbit coupling. The plasma frequency is Drude's, unscreened. All electrons are taken to have one mean free path λ, which isn't calculated. Correlations that make electrons heavier are left out."], "values": {"plasma_frequency_eV": 3.01, "rms_fermi_velocity_1e5_m_per_s": 3.62, "resistivity_times_mean_free_path_1e-16_ohm_m2": 20.4}, "structure": {"cell": {"a": 4.628}, "sites": [["Sc", "3c", 0, 0.5, 0.5], ["B", "1b", 0.5, 0.5, 0.5], ["Sb", "1a", 0, 0, 0]], "relaxed_in": "r²SCAN", "starting_structure": "a calculated one from the Alexandria database"}, "ground_state": {"method": "r²SCAN", "program": "dft", "energy_above_hull_meV_per_atom": 59, "magnetic_order": "none"}, "notes_on_the_results": {"notes": ["On their own k-mesh, these sums have 0.52 states per eV and atom at the Fermi level."]}, "run_times": {"this_property": ["r²SCAN single point with band energies, 3 runs (5 atoms, 500 k-points): from 6 s (bands at 40 k-points) to 12 s (bands at 320 k-points) on 4 vCPUs (AMD EPYC), summing to 26 s.", "BoltzTraP2, band interpolation and Boltzmann transport, 2 runs (5 atoms, 3 bands): 3 s (40 irreducible k-points) and 3 s (85 irreducible k-points) on 4 vCPUs (Intel Xeon).", "Together these used 2.1 vCPU-minutes."]}}